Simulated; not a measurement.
{"formula": "Li4Ni2OF7", "space_group": "Cm", "property": "magnetic ground state among collinear orders", "method": {"name": "r²SCAN+U (U = 2.4 eV on Ni)", "program": "dft", "known_error": "On oxides and halides with a U in our tests, it told rightly whether a magnet has a net moment or is an antiferromagnet in 158 of 184, missed measured ordered moments by 0.3 μB on average, and gave an order to 10 of 11 that really have none. Its competing phases and elements may have used any of our builds. Put on one zero, their energies agreed within 0.13 meV per atom in nine of ten, but about one magnetic run in fifty ended in another state."}, "notes": ["The moments are spins alone, and a site's is that within a sphere whose radius is about 0.4 of its atom's shortest bond.", "A label such as F1 counts that element's sites, in the structure's order.", "In our tests on five chlorides and bromides, the gap in r²SCAN with a U was up to 1.5 eV too narrow. We have tested no fluoride, whose gap may be several eV too narrow."], "caution": "Some of these results are doubtful; see the notes after them.", "structure": {"cell": {"a": 10.13, "b": 5.892, "c": 5.771, "beta": 124.35}, "sites": [["Li", "2a", 0, 0, 0], ["Li", "2a", 0.024, 0, 0.5278], ["Li", "2a", 0.3914, 0, 0.1294], ["Li", "2a", 0.6148, 0, 0.8468], ["Ni", "4b", 0.2546, 0.2571, 0.4848], ["O", "2a", 0.7358, 0, 0.2546], ["F", "2a", 0.2497, 0, 0.2486], ["F", "2a", 0.2568, 0, 0.7247], ["F", "2a", 0.7599, 0, 0.7423], ["F", "4b", 0.0161, 0.2309, 0.2676], ["F", "4b", 0.4914, 0.2669, 0.7333]], "relaxed_in": "r²SCAN+U (U = 2.4 eV on Ni)", "starting_structure": "a calculated one from the Alexandria database"}, "values": {"magnetic_order": "antiferromagnetic", "kind_of_order_is_decided_in_this_method": true, "net_moment_μB_per_formula_unit": 0.0, "site_moments_μB": {"Ni": [1.78, -1.78], "O": [0.75, -0.75], "F1": [0.07, -0.07], "F2": [0.06, -0.06], "F3": [0.07, -0.07], "F4": [0.04, -0.04], "F5": [0.04, -0.04]}, "list_of_orders": [{"order": "the ground state's order (spins opposed in none of the Ni–Ni pairs at 2.86 Å, none at 3.03 Å, all at 5.07 Å and none at 5.10 Å)", "energy_meV_per_magnetic_atom": -2.6}, {"order": "spins opposed in none of the Ni–Ni pairs at 2.86 Å, none at 3.03 Å, all at 5.07 Å and all at 5.10 Å", "energy_meV_per_magnetic_atom": -2.5}, {"order": "spins opposed in none of the Ni–Ni pairs at 2.86 Å, all at 3.03 Å, half at 5.07 Å and half at 5.10 Å", "energy_meV_per_magnetic_atom": -0.9}, {"order": "spins opposed in none of the Ni–Ni pairs at 2.86 Å, none at 3.03 Å, none at 5.07 Å and all at 5.10 Å", "energy_meV_per_magnetic_atom": -0.8}, {"order": "parallel spins", "energy_meV_per_magnetic_atom": 0}, {"order": "spins opposed in all of the Ni–Ni pairs at 2.86 Å, none at 3.03 Å, half at 5.07 Å and half at 5.10 Å", "energy_meV_per_magnetic_atom": 61}]}, "ground_state": {"method": "r²SCAN+U", "program": "dft", "energy_above_hull_meV_per_atom": 81}, "notes_on_the_results": {"notes": ["By their coarse meshes of k-points, the list's energies can be several meV off.", "Spins are parallel out to 3.03 Å, and opposed in all of the Ni–Ni pairs at 5.07 Å and in none at 5.10 Å.", "This is the lowest state found from 13 collinear starts. The list's distances and energies, per Ni, are from rougher runs with fewer k-points, on the structure relaxed from parallel spins. With the full k-points, and relaxed only where that promised a gain, this state lies 2.6 meV per Ni below parallel spins. Relaxing this order promised next to no gain, so its structure is the one to which the parallel start relaxed. The list leaves out further states, from +63 up."]}}